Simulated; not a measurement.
{"formula": "Cu3AsSe4", "space_group": "P-43m", "property": "plasma frequency and Fermi velocity", "method": {"name": "r²SCAN", "program": "The DFT code and BoltzTraP2 26.3.1", "known_error": "In our tests on 28 metals, its plasma frequencies missed the measured ones by 13% in the median and were mostly too high, most of all in the magnets Fe and FeSn, at 1.7 and 2.6 times the measured."}, "notes": ["BoltzTraP2 interpolated the bands from 330 irreducible k-points. The sums over the Fermi surface are at 300 K, without spin–orbit coupling. The plasma frequency is Drude's, unscreened. All electrons are taken to have one mean free path λ, which isn't calculated. Correlations that make electrons heavier are left out."], "structure": {"cell": {"a": 5.557}, "sites": [["Cu", "3c", 0, 0.5, 0.5], ["As", "1a", 0, 0, 0], ["Se", "4e", 0.258, 0.258, 0.258]], "relaxed_in": "r²SCAN", "starting_structure": "a calculated one from the Open Quantum Materials Database"}, "values": {"plasma_frequency_eV": 2.91, "rms_fermi_velocity_1e5_m_per_s": 4.69, "resistivity_times_mean_free_path_1e-16_ohm_m2": 28.0}, "ground_state": {"method": "r²SCAN", "program": "dft", "energy_above_hull_meV_per_atom": 9, "magnetic_order": "none"}, "notes_on_the_results": {"notes": ["On their own k-mesh, these sums have 0.32 states per eV and atom at the Fermi level.", "The remaining notes are on the crystal's structure and ground state.", "The crystal lies 9 meV per atom above another structure of this formula, one from the Materials Project in space group I-42m."]}, "run_times": {"this_property": ["r²SCAN single point with band energies, 3 runs (8 atoms, 256 k-points): from 16 s (bands at 28 k-points) to 45 s (bands at 140 k-points) on 4 vCPUs (AMD EPYC), summing to 82 s.", "r²SCAN single point with band energies, 4 runs (8 atoms, 256 k-points): from 14 s to 21 s (both of those: bands at 320 k-points) on 16 vCPUs (AMD EPYC), summing to 70 s.", "BoltzTraP2, band interpolation and Boltzmann transport, 4 runs (8 atoms, 4 bands): from 3 s (28 irreducible k-points) to 4 s (330 irreducible k-points) on 4 vCPUs (Intel Xeon), summing to 13 s.", "Together these used 25 vCPU-minutes."]}}